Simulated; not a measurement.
{"formula": "Ti6Fe5Ir", "space_group": "Immm", "property": "magnetic ground state among collinear orders", "method": {"name": "r²SCAN", "program": "dft", "known_error": "On metals of V to Ni other than oxides and halides in our tests, it told rightly whether a magnet has a net moment or is an antiferromagnet in 82 of 96, made strong magnets' net moments 14% too large on average, and gave moments to 13 of 22 that have no magnetic order. Its competing phases and elements may have used any of our builds. Put on one zero, their energies agreed within 0.13 meV per atom in nine of ten, but about one magnetic run in fifty ended in another state."}, "notes": ["The moments are spins alone, and a site's is that within a sphere whose radius is about 0.4 of its atom's shortest bond.", "A label such as Ti1 counts that element's sites, in the structure's order.", "The values with spin–orbit coupling rest on a further run, with no atom moved and the spins started along c. All the others leave it out.", "The polarisation is averaged over about 0.1 eV.", "Moments that are too large can reverse the polarisation's sign, as they do in iron.", "r²SCAN puts the magnetic metals Cr, Fe and Co too low in energy beside many of their compounds, so one that has been made can seem unstable, most of all where that element is among its competing phases.", "In our tests r²SCAN made most magnetic metals' net moments too large, a few by over half. A weak moment can be several times too large, and even a large one may not be real."], "caution": "Some of these results are doubtful; see the notes after them.", "values": {"magnetic_order": "ferrimagnetic", "kind_of_order_is_decided_in_this_method": true, "net_moment_μB_per_formula_unit": 1.29, "magnetisation_T": 0.093, "site_moments_μB": {"Ti1": -0.57, "Ti2": -0.62, "Fe1": 1.42, "Fe2": 1.3, "Fe3": 1.43, "Ir": 0.11}, "spin_polarisation_at_fermi_level_percent": 34, "with_spin_orbit": {"sizes_of_spin_moments_μB": {"Ti": 0.61, "Fe": {"from": 1.32, "to": 1.46}}, "net_spin_moment_μB_per_formula_unit": 1.3}, "without_it_on_the_same_k_points": {"sizes_of_spin_moments_μB": {"Ti": 0.62, "Fe": {"from": 1.32, "to": 1.46}}, "net_spin_moment_μB_per_formula_unit": 1.27}, "list_of_orders": [{"order": "the ground state's order (spins opposed in all of the Fe3–Ti2 pairs at 2.55 Å, all of the Fe2–Ti1 pairs at 2.57 Å and all of the Fe1–Ti1 pairs at 2.57 Å)", "energy_meV_per_magnetic_atom": 0}, {"order": "spins opposed in all of the Fe2–Ti1 pairs at 2.57 Å and all of the Fe1–Ti1 pairs at 2.57 Å (0.2 μB on only 1/3 of the Ti and 0.9 to 1.3 μB on Fe)", "energy_meV_per_magnetic_atom": 31}, {"order": "spins opposed in all of the Fe2–Ti1 pairs at 2.57 Å (0.2 μB on only 1/3 of the Ti and 0.5 to 1.0 μB on only 4/5 of the Fe)", "energy_meV_per_magnetic_atom": 54}]}, "structure": {"cell": {"a": 4.242, "b": 5.993, "c": 12.699}, "sites": [["Ti", "4g", 0, 0.2417, 0], ["Ti", "8l", 0, 0.2541, 0.33], ["Fe", "2b", 0, 0.5, 0.5], ["Fe", "4i", 0, 0, 0.1667], ["Fe", "4j", 0.5, 0, 0.3341], ["Ir", "2c", 0.5, 0.5, 0]], "relaxed_in": "r²SCAN", "starting_structure": "a guess, made by putting other elements into another crystal's structure, and relaxing or resizing it with learned potentials"}, "ground_state": {"method": "r²SCAN", "program": "dft", "energy_above_hull_meV_per_atom": 3}, "notes_on_the_results": {"notes": ["By their coarse meshes of k-points, the list's energies can be several meV off.", "This is the lowest state found from 83 collinear starts. The list's distances and energies, per Fe, are from rougher runs with fewer k-points, on the structure relaxed from parallel spins. Some spins of a parallel start turned over by themselves, so there is no relaxed parallel state to compare with. The list leaves out the state without moments, which lies at +68."]}}